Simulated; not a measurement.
{"formula": "CaGe2O5", "space_group": "Pbam", "property": "vacancy", "of": {"defect": "O vacancy", "site": ["O", "4h", 0.1567, 0.0719, 0.5], "charge": 0}, "method": {"name": "r²SCAN supercell, relaxed in a fixed cell", "program": "dft", "known_error": "In 25 pure metals the vacancy's energy was 0.3 eV from the measured one on average and up to 1.1 eV off, and O's in twelve oxides 0.8 eV and up to 1.9; no alloy or metallic compound was checked, and of magnetic compounds only two oxides, whose O vacancies were 0.3 and 0.9 eV too high."}, "notes": ["It is in a supercell of 128 atoms that repeats every 11.4 Å.", "In the compound the chemical potential of O is at most its element's, and wherever it is lower, the vacancy costs less by as much.", "Only the neutral defect was calculated, though in a crystal with a gap a charged one may cost less.", "An element's sites are numbered in the order in which the structure lists them.", "The remaining notes are on the crystal's structure and ground state.", "The measured crystal that matches it was made under high pressure, and may be only metastable at normal pressure.", "The gap in r²SCAN is typically 20 to 30% too narrow, by our tests."], "structure": {"cell": {"a": 7.314, "b": 8.294, "c": 5.722}, "sites": [["Ca", "4g", 0.1352, 0.3337, 0], ["Ge", "4e", 0, 0, 0.2466], ["Ge", "4h", 0.1086, 0.6458, 0.5], ["O", "4f", 0, 0.5, 0.2918], ["O", "4g", 0.1573, 0.0552, 0], ["O", "4h", 0.1567, 0.0719, 0.5], ["O", "8i", 0.1057, 0.7926, 0.2602]], "relaxed_in": "r²SCAN", "starting_structure": "a measured one from the Crystallography Open Database"}, "values": {"formation_energy_with_its_atom_put_in_its_element_eV": 4.73, "the_same_with_no_atom_moved_eV": 5.15, "element_as": "O₂ molecules", "change_of_net_moment_muB": 0.0}, "ground_state": {"method": "r²SCAN", "program": "dft", "energy_above_hull_meV_per_atom": 0, "magnetic_order": "none"}, "notes_on_the_results": {"notes": ["Of the sites that DFT relaxed, the cheapest is O3.", "Relaxing moves the nearest atoms: 3 Ge by between 0.30 Å inwards and 0.02 Å outwards.", "The crystal's gap in r²SCAN is 3.77 eV, and the vacancy leaves 2.0 electrons in it, about 1.3 eV above the valence band. Further filled levels lie up to about 0.2 eV above the valence band.", "A learned potential (PET-OMat) gave DFT its first guesses, and looked for other minima only at other sites. From the undistorted crystal, DFT reached the same energy. Also relaxed: O4, at the same energy (its largest move is Ge's 0.21 Å and its highest filled level lies about 1.9 eV above the valence band); O1, 0.29 eV higher (its largest move is O's 0.14 Å and its highest filled level lies about 1.9 eV above the valence band). A further site was relaxed only with that potential, which can't rule out O2."]}, "run_times": {"this_property": ["The learned potential PET-OMat, relaxations of a supercell with a vacancy (127 atoms, 4 defect positions): 91 s on 16 vCPUs (Intel Xeon).", "r²SCAN relaxation in a fixed cell, 5 runs (4 k-points): from 42 s (127 atoms, 6 steps) to 81 s (127 atoms, 8 steps) on 16 vCPUs (AMD EPYC), summing to 5.2 min.", "r²SCAN single point, 13 runs (127 atoms): from 27 s (4 k-points) to 1.7 min (16 k-points) on 16 vCPUs (AMD EPYC), summing to 12 min.", "r²SCAN single point, 2 runs (32 atoms): 17 s (16 k-points) and 26 s (64 k-points) on 4 vCPUs (AMD EPYC).", "Together these used 5.1 vCPU-hours.", "Its runs, timed or not, include those on the perfect crystal, but not any shared ones behind its element's energy."]}}